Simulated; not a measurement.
{"formula": "Ni5Pt7", "space_group": "P-1", "property": "plasma frequency and Fermi velocity", "method": {"name": "r²SCAN", "program": "The DFT code and BoltzTraP2 26.3.1", "known_error": "In our tests on 28 metals, its plasma frequencies missed the measured ones by 13% in the median and were mostly too high, most of all in the magnets Fe and FeSn, at 1.7 and 2.6 times the measured."}, "notes": ["BoltzTraP2 interpolated the bands from 14978 irreducible k-points. The sums over the Fermi surface are at 300 K, without spin–orbit coupling. The plasma frequency is Drude's, unscreened. All electrons are taken to have one mean free path λ, which isn't calculated. Correlations that make electrons heavier are left out.", "These are the figures of the magnetic order that is given, and can change much with that order.", "The remaining notes are on the crystal's structure and ground state.", "r²SCAN can give a metal moments that are too large, or that the real one lacks, and can choose the wrong order."], "values": {"plasma_frequency_eV": 4.3, "rms_fermi_velocity_1e5_m_per_s": 3.19, "resistivity_times_mean_free_path_1e-16_ohm_m2": 10.7, "lowest_plasma_frequency_eV": 4.01, "highest_plasma_frequency_eV": 4.58, "resistivity_times_mean_free_path_along_best_axis_1e-16_ohm_m2": 9.8, "resistivity_times_mean_free_path_along_worst_axis_1e-16_ohm_m2": 11.4, "spin_polarisation_of_current_percent": 34}, "structure": {"cell": {"a": 4.661, "b": 5.342, "c": 7.066, "alpha": 68.31, "beta": 89.58, "gamma": 90.22}, "sites": [["Ni", "1a", 0, 0, 0], ["Ni", "2i", 0.1628, 0.0843, 0.3331], ["Ni", "2i", 0.3351, 0.6628, 0.6654], ["Pt", "1c", 0, 0.5, 0], ["Pt", "2i", 0.1694, 0.5878, 0.3357], ["Pt", "2i", 0.3271, 0.1506, 0.6571], ["Pt", "2i", 0.4968, 0.2459, 0.0064]], "relaxed_in": "r²SCAN", "starting_structure": "a calculated one from the Alexandria database"}, "ground_state": {"method": "r²SCAN", "program": "dft", "energy_above_hull_meV_per_atom": 45, "magnetic_order": "ferromagnetic"}, "notes_on_the_results": {"notes": ["The plasma frequency is 4.58 eV at 18° from [110], 4.28 at 15° from [1−10] and 4.01 at 19° from [11−1], with a root mean square of 4.30.", "The resistivity times λ is 9.80 × 10⁻¹⁶ Ω m² at 22° from [110], 11.0 at 22° from a and 11.4 at 11° from the normal to the ab plane, with a harmonic mean of 10.7.", "The mean plasma frequency is 3.52 eV for the majority spin and 2.47 eV for the minority spin, which add in squares. In these sums the two spins have 0.21 and 0.74 states per eV and atom, with root-mean-square velocities of 5.60 and 2.07 × 10⁵ m/s. With one relaxation time, the current's spin polarisation is 34%, in favour of the majority spin."]}, "run_times": {"this_property": ["r²SCAN single point with band energies, 72 runs (12 atoms, 594 k-points, spin-polarised): from 74 s (bands at 340 k-points) to 2.7 min (bands at 348 k-points) on 16 vCPUs, summing to 1.8 h.", "BoltzTraP2, band interpolation and Boltzmann transport, 3 runs (12 atoms, 23 bands): from 18 s (242 irreducible k-points) to 36 s (1,871 irreducible k-points) on 4 vCPUs (AMD EPYC), summing to 72 s.", "BoltzTraP2, band interpolation and Boltzmann transport, 2 runs (12 atoms, 23 bands): 69 s (5,442 irreducible k-points) and 15 min (14,978 irreducible k-points) on 32 vCPUs.", "Together these used 37 vCPU-hours."]}}